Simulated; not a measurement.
{"formula": "K4Y3US8", "space_group": "R-3m", "property": "band gap", "method": {"name": "HSE06, without phonons or spin–orbit coupling", "program": "dft", "known_error": "We have no test on such magnets, and in our tests on four magnetic dioxides of actinides HSE06 missed the measured gap by 0.3 eV on average."}, "notes": ["Spin–orbit coupling, which is left out, splits a partly filled f shell, and may change this gap markedly.", "The remaining notes are on the crystal's structure and ground state.", "A partly filled 5f shell has several states in r²SCAN, and a calculation can end in one that is up to 0.1 eV per atom above the lowest, with another gap and another ranking of the magnetic orders.", "The ground state's moments on uranium are the spins alone, without the orbital moments that spin–orbit coupling brings. The real moments on uranium, and their order, may be quite different, or they may vanish.", "r²SCAN puts the filled 5f levels of uranium too high and the empty ones too low, so the real gap may be much wider than r²SCAN's.", "r²SCAN+rVV10 can choose the wrong magnetic order, or give one to a crystal that really has none."], "caution": "The crystal's structure or ground state is in some doubt; see the notes after the results.", "values": {"band_gap_eV": 1.06, "gap_type": null, "least_direct_gap_eV": null, "band_gap_with_spin_orbit_eV": null}, "structure": {"cell": {"a": 8.119, "c": 21.81}, "sites": [["K", "3a", 0, 0, 0], ["K", "9e", 0.5, 0, 0], ["Y", "9d", 0.5, 0, 0.5], ["U", "3b", 0, 0, 0.5], ["S", "6c", 0, 0, 0.2347], ["S", "18h", 0.1637, 0.8363, 0.0979]], "relaxed_in": "r²SCAN+rVV10", "starting_structure": "a calculated one from the Alexandria database"}, "ground_state": {"method": "r²SCAN+rVV10", "program": "dft", "energy_above_hull_meV_per_atom": 6, "band_gap_eV": 0.23, "band_gap_with_spin_orbit_eV": 0.16, "magnetic_order": "antiferromagnetic"}, "notes_on_the_results": {"notes": ["Whether the gap is direct is left open, since the calculated cell, of 32 atoms, is nearly 8 copies of a smaller one, whose bands it folds together.", "HSE06 with spin–orbit coupling isn't set up here for magnets. The change that the coupling makes in r²SCAN+rVV10 would leave a gap of 0.99 eV, but what it does to this partly filled shell there needn't hold in HSE06.", "The remaining notes are on the crystal's structure and ground state.", "The ground state's band edges weren't searched for again with spin–orbit coupling, so its gap with that may be too wide."]}, "run_times": {"this_property": ["HSE06 single point with band energies, 2 runs (32 atoms, 15 k-points, bands at 5 k-points, spin-polarised): 15 to 33 min each on 32 vCPUs (Intel Xeon).", "PBEsol+U single point, 2 runs (32 atoms, 3 k-points, spin-polarised): 25 s to 2.6 min each on 4 vCPUs (Intel Xeon).", "PBEsol+U search for the lowest filling of the orbitals (32 atoms, 3 k-points, spin-polarised, light settings): 6.8 min on 4 vCPUs (Intel Xeon).", "Together these used 26 vCPU-hours."]}}